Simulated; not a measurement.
{"formula": "MgAu3Sn", "space_group": "Pmmn", "property": "orbital make-up of the electronic states", "method": {"name": "r²SCAN, with Löwdin's projections of the states", "program": "our DFT code", "known_error": "In our tests on 61 crystals, our DFT code and VASP agreed within 0.05 eV on a centre and 1 point on a share nine times in ten, but another choice of orbitals often changes a share by 10 to 60% of itself, and typically moves a centre by 0.1 eV, or by 0.3 for an early metal's d and 0.7 for a metal's p."}, "notes": ["Our DFT code projects the states on free atoms' orbitals, made orthogonal by Löwdin's method, and our own script averages over energy, so counts and shares are approximate.", "A shell's centre is the mean energy of the middle 80% of its filled states, over all its element's atoms, and its marks are the means around their 10% and 90% points. Its count includes its share of the bonds, so a formally empty shell has one too.", "Energies are from the Fermi level, and states are counted down to −12 eV, or −17 for Sn 5s and Sn 5p. A shell may have gaps between its marks, so its centre is a mean and needn't be a level. Weight in a distant band can pull a mark far out, and the centre too.", "Densities of states are of both spins, and are converged to about 5%, except beside narrow peaks and in dips. Those at the Fermi level are averaged over about 0.1 eV, so beside a steep edge they take in its tail.", "These states are calculated without spin–orbit coupling, which would split Au 5d and Sn 5p."], "caution": "Some of these results are doubtful; see the notes after them.", "structure": {"origin_choice": 2, "cell": {"a": 4.342, "b": 5.711, "c": 8.056}, "sites": [["Mg", "2a", 0.25, 0.25, 0.0598], ["Au", "2b", 0.25, 0.75, 0.1417], ["Au", "4e", 0.25, 0.5099, 0.7399], ["Sn", "2a", 0.25, 0.25, 0.4375]], "relaxed_in": "r²SCAN", "starting_structure": "a calculated one from the Alexandria database"}, "values": {"filled_shells": {"Au 5d": {"electrons_per_atom": 9.7, "centre_eV": -4.78, "lower_mark_eV": -6.3, "upper_mark_eV": -3.2}, "Sn 5s": {"electrons_per_atom": 1.8, "centre_eV": -7.0, "lower_mark_eV": -9.7, "upper_mark_eV": -1.5}, "Sn 5p": {"electrons_per_atom": 2.8, "centre_eV": -3.35, "lower_mark_eV": -7.0, "upper_mark_eV": -0.5}}, "states_at_the_fermi_level_per_eV_per_atom": 0.31, "mean_states_per_eV_per_atom_in_ranges_from_the_fermi_level": {"−1.5 to 0 eV": 0.36, "−0.3 to 0 eV": 0.34, "0 to 0.3 eV": 0.26, "0 to 1.5 eV": 0.29}, "shares_at_the_fermi_level_percent": {"Sn 5p": 34, "Au 5d": 15, "Sn 5s": 6, "the rest": 45}, "states_at_the_fermi_level_per_eV_per_atom_of_its_element": {"Au 5d": 0.076, "Sn 5s": 0.098, "Sn 5p": 0.52}}, "ground_state": {"method": "r²SCAN", "program": "our DFT code", "energy_above_hull_meV_per_atom": 67, "magnetic_order": "none"}, "notes_on_the_results": {"notes": ["Within 1.5 eV of the Fermi level the density of states, per eV and atom and averaged over about 0.1 eV, is highest (0.40) at −1.10 eV. Within 1.5 eV of the Fermi level it is lowest (0.24) at +0.35 eV.", "The rest of the states lies in shells that aren't named, such as most elements' outer s, or in no orbital, as between the atoms. At the Fermi level it is so large that the named shells are a poor description. Most metals' empty p shells aren't projected on, so their neighbours' counts and shares take in part of that weight."]}, "run_times": {"this_property": ["Our DFT code, r²SCAN single point with density of states (10 atoms, 240 k-points, 1,440-point k-mesh for the density of states): 59 s on 16 vCPUs (Intel Xeon)."]}}